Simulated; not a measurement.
{"title": "The resistivity that dilute Zn adds to NiAl", "method": "Plane-wave PAW DFT in our DFT code, at 570 eV with a Fermi–Dirac smearing of 0.1 eV. In a small cell of 64 sites, r²SCAN relaxed each defect from one or more shaken starts with no symmetry, and the lowest end was searched for lower electronic and magnetic states in each functional but LAK, which is run without spin, and only where r²SCAN finds no moment. A moment that gains under 0.01 eV is dropped. That form, and up to two within 0.2 eV of it, were then relaxed with their symmetry held in a large cell of 216 sites at the crystal's own lattice, which chose between them. The resistivity is that of a lone defect in the infinite metal, to all orders in the large cell's self-consistent potential (on 4×4×4 k-points), and is averaged over its equivalent sites and orientations. One at.% is one defect for each 100 of the crystal's atoms. PBEsol, RPBE and LAK take the same structure, scaled to their own volume of the crystal. It's the cold, dilute limit, with no phonons, clusters or Kondo effect, and with no spin–orbit coupling unless that is named.", "our tests": "In our r²SCAN tests on about ten symmetric defects in six good metals, a denser mesh or a smearing of 0.04 eV changed the resistivity by at most 2%, and a cell of half the size by at most 4% (or 5% for one very weak scatterer). On 28 impurities' places, about twice as many fresh starts of the same kinds found nothing lower by more than about 0.01 eV, but other kinds of start often did. The functionals' spread is no bound on the error. Where H, B, C, N, O, F, P, S, Cl or Ar stands for a host atom, it was also searched from farther off that site. That found a lower form or pair at about one site in five, as their records say. Other guests had that search only in a few roomy hosts. About 600 of the searched sites also had a wider search in VASP, which led to a still lower form or pair at about 4% of them, so some of the rest probably have one too.", "lab check": "This method passed its lab check on elemental metals. The main method differed from the measured residual resistivities of 67 solutes and vacancies, in 12 elemental metals, by 30% on average, where our limit for passing is 35%. The 6 vacancies were off by a factor of 1.6 on average (5 too high), and the 12 solutes in cobalt by a factor of 1.6 on average (11 too low). The worst was a magnetic solute, too low by a factor of 4.9 in r²SCAN, but within a quarter in three other functionals. The main method differed from 6 less certain values, among them Ru's only two, by a factor of 2.3 on average. We found no measurement for Rh, Ir or a compound.", "host": {"formula": "NiAl", "structure": "CsCl type", "space group": "Pm-3m (221)", "a, b and c in r²SCAN, Å": [2.864, 2.864, 2.864]}, "defects": [{"defect": "Zn on the Ni site", "the added resistivity in the dilute limit, in µΩ·cm per at.%, as a mean over directions": {"r²SCAN": 1.59, "PBEsol": 1.51, "RPBE": 1.52, "LAK": 1.72}, "the methods' range, as % of their mean": 13, "that resistivity from the small cell, in r²SCAN": {"relaxed": 1.43, "with the host's atoms left on their sites": 2.06}, "the relaxed defect, in r²SCAN": {"nearest atoms' distances from it, Å (and those of their sites in the perfect crystal)": ["8 Al at 2.56 (2.48)", "6 Ni at 2.85 (2.86)"], "largest move of a host atom, Å": 0.08, "swelling of the crystal at a fixed number of sites, Å³, from the stress": 4.8, "Bader charge, e": -1.06, "host atoms' median Bader charges, e": {"Ni": -1.94, "Al": 1.94}}, "search": {"starts": 1}}, {"defect": "Zn on the Al site", "the added resistivity in the dilute limit, in µΩ·cm per at.%, as a mean over directions": {"r²SCAN": 0.409, "PBEsol": 0.388, "RPBE": 0.401, "LAK": 0.439}, "the methods' range, as % of their mean": 12, "that resistivity from the small cell, in r²SCAN": {"relaxed": 0.427, "with the host's atoms left on their sites": 0.551}, "the relaxed defect, in r²SCAN": {"nearest atoms' distances from it, Å (and those of their sites in the perfect crystal)": ["8 Ni at 2.50 (2.48)", "6 Al at 2.85 (2.86)"], "largest move of a host atom, Å": 0.02, "swelling of the crystal at a fixed number of sites, Å³, from the stress": -0.3, "Bader charge, e": 0.15, "host atoms' median Bader charges, e": {"Ni": -1.94, "Al": 1.94}}, "search": {"starts": 1}}], "where it sits": {"about": "Each place's energy over the lowest one's, in eV, with any host atom that it replaces returned to the crystal. Vibrations are left out, and this doesn't say how much dissolves. The energies depend on the host's chemical potentials, and are given at the two outer bounds, where one of its own point defects costs nothing. A compound that forms a second phase first can stop an eV or more short of either. A functional is left out if those defects lack it, or if in it they would form by themselves. A place that is lowest at both bounds is lowest at any composition, and otherwise these don't settle it.", "at the bound that is rich in Ni": {"on the Ni site": {"r²SCAN": 1.8, "PBEsol": 1.73, "RPBE": 1.64}, "on the Al site": {"r²SCAN": 0.0, "PBEsol": 0.0, "RPBE": 0.0}}, "at the bound that is rich in Al": {"on the Ni site": {"r²SCAN": 0.0, "PBEsol": 0.0, "RPBE": 0.0}, "on the Al site": {"r²SCAN": 0.25, "PBEsol": 0.27, "RPBE": 0.17}}, "halfway between those": {"on the Ni site": {"r²SCAN": 0.77, "PBEsol": 0.73, "RPBE": 0.74}, "on the Al site": {"r²SCAN": 0.0, "PBEsol": 0.0, "RPBE": 0.0}}}, "series": ["The resistivity of Zn in place of an atom in conductors for wiring", "The resistivity of foreign atoms on the Ni site of NiAl", "The resistivity of foreign atoms on the Al site of NiAl"], "structures, in r²SCAN": {"crystal": {"primitive vectors, Å": [[2.864, 0.0, 0.0], [0.0, 2.864, 0.0], [0.0, 0.0, 2.864]], "atoms, Å": ["Ni 0 0 0", "Al 1.432 1.432 1.432"], "supercell, in primitive vectors": [[3, 3, 3], [-3, 3, -3], [-3, -3, 3]]}, "Zn on the Ni site": {"place in the crystal, Å": [0.0, 0.0, 0.0], "nearest atoms, from there": ["Zn 0 0 0", "Al 1.476 -1.476 -1.476", "Al -1.476 1.476 1.476", "Al 1.476 1.476 1.476", "Al 1.476 1.476 -1.476", "Al 1.476 -1.476 1.476", "Al -1.476 -1.476 -1.476", "Al -1.476 -1.476 1.476", "Al -1.476 1.476 -1.476", "Ni 2.85 0 0", "Ni -2.85 0 0", "Ni 0 0 2.85", "Ni 0 0 -2.85", "Ni 0 2.85 0", "Ni 0 -2.85 0", "Ni 0 2.869 -2.869", "Ni 0 -2.869 2.869", "Ni 0 -2.869 -2.869", "Ni 2.869 2.869 0", "Ni 2.869 -2.869 0", "Ni 2.869 0 2.869", "Ni 2.869 0 -2.869", "Ni -2.869 0 2.869", "Ni -2.869 2.869 0", "Ni 0 2.869 2.869", "Ni -2.869 -2.869 0", "Ni -2.869 0 -2.869"]}, "Zn on the Al site": {"place in the crystal, Å": [1.432, 1.432, 1.432], "nearest atoms, from there": ["Zn 0 0 0", "Ni 1.446 -1.446 -1.446", "Ni 1.446 1.446 -1.446", "Ni 1.446 -1.446 1.446", "Ni -1.446 -1.446 -1.446", "Ni -1.446 -1.446 1.446", "Ni -1.446 1.446 -1.446", "Ni -1.446 1.446 1.446", "Ni 1.446 1.446 1.446", "Al 2.85 0 0", "Al -2.85 0 0", "Al 0 0 2.85", "Al 0 0 -2.85", "Al 0 2.85 0", "Al 0 -2.85 0", "Al 0 2.865 -2.865", "Al 0 -2.865 2.865", "Al 0 -2.865 -2.865", "Al 2.865 2.865 0", "Al 2.865 -2.865 0", "Al 2.865 0 2.865", "Al 2.865 0 -2.865", "Al -2.865 0 2.865", "Al -2.865 2.865 0", "Al 0 2.865 2.865", "Al -2.865 -2.865 0", "Al -2.865 0 -2.865"]}}, "run_times": ["r²SCAN relaxation of the perfect crystal in our DFT code (2 atoms): 6 s on 8 vCPUs (AMD EPYC).", "r²SCAN relaxations from several starts, without symmetry, in our DFT code, 2 runs (64 atoms): 435 to 572 s each on 16 vCPUs (Intel Xeon, Intel Xeon 6975P-C).", "r²SCAN search for lower electronic states in our DFT code, 2 runs (64 atoms): 276 to 2,450 s each on 16 vCPUs (Intel Xeon, Intel Xeon 6975P-C).", "PBEsol stresses of the perfect crystal, for its volume, in our DFT code (2 atoms): 8 s on 8 vCPUs (AMD EPYC).", "PBEsol search for lower electronic states in our DFT code, 2 runs (64 atoms): 109 to 126 s each on 16 vCPUs (Intel Xeon 6975P-C).", "RPBE stresses of the perfect crystal, for its volume, in our DFT code (2 atoms): 9 s on 8 vCPUs (AMD EPYC).", "RPBE search for lower electronic states in our DFT code, 2 runs (64 atoms): 88 to 182 s each on 16 vCPUs (AMD EPYC).", "r²SCAN relaxation in our DFT code, 2 runs (216 atoms): 70 to 119 s each on 16 vCPUs (Intel Xeon, Intel Xeon 6975P-C).", "r²SCAN residual resistivity in our DFT code, 6 runs (64 to 216 atoms): 38 to 417 s each on 16 vCPUs (Intel Xeon, Intel Xeon 6975P-C).", "PBEsol residual resistivity in our DFT code, 2 runs (216 atoms): 170 to 348 s each on 16 vCPUs (AMD EPYC, AMD EPYC 9755).", "RPBE residual resistivity in our DFT code, 2 runs (216 atoms): 174 to 332 s each on 16 vCPUs (AMD EPYC, Intel Xeon).", "LAK stresses of the perfect crystal, for its volume, in our DFT code (2 atoms): 10 s on 8 vCPUs (AMD EPYC).", "LAK residual resistivity in our DFT code, 2 runs (216 atoms): 204 to 246 s each on 16 vCPUs (AMD EPYC).", "r²SCAN single point on the perfect supercell in our DFT code, 2 runs (64 to 216 atoms): 8 to 26 s each on 16 vCPUs (AMD EPYC).", "PBEsol single point on the perfect supercell in our DFT code (216 atoms): 20 s on 16 vCPUs (AMD EPYC).", "RPBE single point on the perfect supercell in our DFT code (216 atoms): 25 s on 16 vCPUs (AMD EPYC).", "r²SCAN stresses of the perfect crystal, for its volume, in our DFT code (2 atoms): 9 s on 8 vCPUs (AMD EPYC)."]}